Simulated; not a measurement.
{"formula": "Pd2CuAg", "space_group": "P4/mmm", "property": "relaxed structure and formation energy", "method": {"name": "r²SCAN", "program": "dft", "known_error": "On alloys and other crystals with few anions or none in our tests, it missed measured formation enthalpies by 0.05 eV per atom and volumes by 1.5% on average."}, "notes": ["A learned potential took the relaxation's first steps, and DFT finished it. No distortion of lower symmetry was looked for, except any that an order of spins or orbitals brings, so the crystal may be unstable against one.", "The hull is built from a list of measured and predicted phases of these elements, in the same method. Most of those were relaxed by a learned potential and then loosely by DFT, which in a few left the potential's cell as it was.", "In our tests the cohesive energies of 22 transition metals missed by 0.4 eV per atom on average, and a compound carries its elements' errors in proportion.", "The states at the Fermi level are averaged over about 0.1 eV.", "The formation energy is relative to fcc Pd (ferromagnetic in r²SCAN, unlike the real metal; the moments lower it by about 10 meV per atom), fcc Cu and fcc Ag.", "Our list of phases has no other structure of this formula, so none was compared."], "values": {"formation_energy_eV_per_atom": -0.039, "energy_above_hull_meV_per_atom": 60, "cohesive_energy_eV_per_atom": 3.78, "band_gap_eV": 0.0, "states_at_fermi_level_per_eV_per_atom": 0.41, "unenhanced_sommerfeld_coefficient_mJ_per_K2_per_mol_of_atoms": 0.97, "density_g_per_cm3": 10.86, "volume_Å3_per_atom": 14.69, "magnetic_order": "none", "dimensions_of_bonding": 3, "is_polar": false, "nearest_neighbours_Å": {"Pd–Ag": 2.75, "Pd–Cu": 2.75}, "neighbours": {"Pd": "4 Cu at 2.75 Å, 4 Ag at 2.75 Å and 4 Pd at 2.75 Å [cuboctahedron]", "Cu": "8 Pd at 2.75 Å and 4 Ag at 2.75 Å [cuboctahedron]", "Ag": "8 Pd at 2.75 Å and 4 Cu at 2.75 Å [cuboctahedron]"}, "shortest_distances_of_other_pairs_Å": {"Cu–Cu": 3.87, "Ag–Ag": 3.87}, "lowest_mixture_of_other_formulas": [{"formula": "PdAg", "space_group": "R-3m", "share_of_atoms": 0.5, "formation_energy_eV_per_atom": -0.076, "structure_is_from": "the Materials Project"}, {"formula": "PdCu", "space_group": "Pm-3m", "share_of_atoms": 0.5, "formation_energy_eV_per_atom": -0.124, "structure_is_from": "the Materials Project"}], "energy_above_that_mixture_meV_per_atom": 60}, "structure": {"cell": {"a": 3.895, "c": 3.872}, "sites": [["Pd", "2e", 0, 0.5, 0.5], ["Cu", "1a", 0, 0, 0], ["Ag", "1c", 0.5, 0.5, 0]], "relaxed_in": "r²SCAN", "before_relaxation": {"source": "a calculated one from the Alexandria database", "space_group": "P4/mmm", "cell": {"a": 3.96, "c": 3.899}, "sites": [["Pd", "2e", 0, 0.5, 0.5], ["Cu", "1a", 0, 0, 0], ["Ag", "1c", 0.5, 0.5, 0]]}}, "notes_on_the_results": {"notes": ["No lower state came from starting with parallel spins."]}, "run_times": {"relaxation_and_ground_state": ["The learned potential PET-MAD, first guess at the structure, which DFT may not use (4 atoms): 9 s on 4 vCPUs (Intel Xeon).", "r²SCAN single point, 4 runs (4 atoms): from 4 s (588 k-points, light settings) to 24 s (588 k-points, spin-polarised, light settings) on 4 vCPUs (AMD EPYC), summing to 45 s.", "r²SCAN relaxation (4 atoms, 640 k-points, 6 steps): 18 s on 4 vCPUs (AMD EPYC).", "r²SCAN relaxation (4 atoms, 3,456 k-points, 6 steps): 18 s on 16 vCPUs (AMD EPYC).", "r²SCAN single point with band energies (4 atoms, 686 k-points, bands at 333 k-points): 11 s on 4 vCPUs (AMD EPYC).", "Together these used 10 vCPU-minutes."]}}